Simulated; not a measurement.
{"material": "amorphous SiO₂/largely crystalline HfO₂ with an oxide layer of 50% Rb and 50% Sr, at 10.9×10¹⁴ cations/cm²", "family": "thinner and thicker dipole layers between amorphous silica and largely crystalline hafnia", "design": {"dopant": "Rb", "codopant": "Sr", "share": 50, "cations": 12}, "added_cations_1e14_per_cm2": {"Rb": 5.44, "Sr": 5.44}, "method": "Learned potentials made this structure. NEP89 quenched the two films, and PET-MAD relaxed them, and then, with every mass set to 25 u, melted the middle of the stack at 5000 K, held it at 3200 K for 4.5 ps, cooled it to 1400 K in 9 ps and then to 100 K, and relaxed it. r²SCAN at 500 eV (PAW, Γ point, dipole correction) then relaxed it for up to 12 steps, towards 0.12 eV/Å. Atoms tagged 0 stayed where the potentials put them, and those tagged 2 moved as one body. The undoped stacks' and crystalline oxides' values were calculated beforehand in the DFT code, with the same PAW files. A threshold shift is the vacuum step of a blank, which is the same stack with a layer of HfO₂, less this stack's. The blank's layer has as many cations as this one. What HSE06 adds to the blank is taken from a blank with eight. No cell was tested for whether bonds still join the silica to the hafnia.", "check_against_measurements": "At this dose the method failed its check. With La, Al and Y, mean shifts from the blank were 0.37 V off, where predicting no shift gives 0.29, though the three came out in the measured order. From the stack with no layer, which wasn't the check's zero, they were 0.20 V off. The measured values were interpolated or scaled from other doses, and the other elements and quantities are unchecked at this one. No measured shift was compared for Rb. Measured with Sr alone, in other stacks: the most negative of five caps of unknown dose (Kirsch et al., Applied Physics Letters, 2008), whose shifts were 0.25 to 0.6 V in size (Sivasubramani et al., VLSI Symposium 2007).", "limits": "There is no silicon channel, gate metal or fixed charge, and the layer was put at the interface by hand. The potentials have no explicit long-range electrostatics. PET-MAD's energies favour large dipoles more than r²SCAN's do, so it probably exaggerates differences between layers. The slab's free faces can set its gap. The melt's height is fixed by an assumed volume for each oxide, which the added thickness mostly repeats.", "note": "This is one small glass. Its step scatters from glass to glass by 0.6 to 1.2 V, depending on the layer, so only the mean of many is a prediction. A state's shares are as the DFT code divides it among the atoms, and another division would give other shares.", "zero_of_the_shifts": "The blank only adds HfO₂ to HfO₂, which should shift nothing, yet its vacuum step lies 0.41 ± 0.05 V from that of the stack with no layer, for an unknown cause. So the zero of these shifts is unsure by about that much, and those from the blank were mostly more negative than the measured ones.", "threshold_shift_of_all_cells_V": {"mean": -2.36, "standard_error": 0.113, "cells": 120, "mean_from_the_stack_with_no_layer": -1.944}, "r2SCAN": {"vacuum_step_hafnia_less_silica_eV": 0.484, "slab_gap_eV": 2.96, "highest_filled_state_shares": {"O": 0.95, "Si": 0.0, "Hf": 0.04, "Sr": 0.01, "Rb": 0.0}, "lowest_empty_state_shares": {"O": 0.52, "Si": 0.06, "Hf": 0.01, "Sr": 0.23, "Rb": 0.19}, "threshold_shift_V": -1.63, "largest_force_left_eV_per_angstrom": 0.12, "dopants": {"Rb": {"effective_coordination_number": 5.5, "oxygen_bond_angstrom": 2.938, "share_of_its_oxygens_on_Si": 0.71, "share_of_its_oxygens_on_Hf": 0.36}, "Sr": {"effective_coordination_number": 5.18, "oxygen_bond_angstrom": 2.492, "share_of_its_oxygens_on_Si": 0.5, "share_of_its_oxygens_on_Hf": 0.57}}, "Si_O_Si_bridges": 43, "oxygens_on_one_Si": 11, "O_O_bonds": 0}, "structure_from_the_learned_potentials": {"cell_angstrom": [10.5, 10.5, 31.0], "elements": "O Si Si O O Si Si O O Si O O Si O O O O O Si O O O O O O O O O Si O O Si O O O Si Si O O O Si O O O Si O O Si O O Si Si Si O Si O O O O Si O O Si Si Si O Si Si O O O O O O Hf O Hf Hf O O O O Hf Hf O Hf O O O O O O Hf Hf O O Hf Hf O O Hf O O Hf Hf O O O O Hf Hf O O Hf O O Hf O O O O O Hf O O Hf O Hf O Hf O O O O Hf O O O Hf O O O O Hf Sr O O Rb Sr Rb O O O Rb Sr Rb O Sr O O O Sr Rb Rb Sr", "tags": "011101000001011010001111010101010000000011110111101000111001010111011001112211222121221112221211221122122221111211211122121212111222221211221121111111111111111111111", "positions_angstrom": [[0.079, 10.281, 7.83], [10.355, 8.868, 17.95], [4.905, 3.254, 11.343], [0.95, 3.776, 10.01], [1.404, 2.57, 7.626], [6.657, 3.675, 9.14], [5.028, 10.358, 7.194], [2.867, 2.865, 5.516], [10.083, 4.404, 7.85], [9.795, 4.608, 6.238], [2.537, 8.238, 8.599], [6.309, 5.255, 8.953], [1.362, 2.436, 6.005], [9.644, 5.461, 11.077], [9.828, 9.751, 12.44], [9.0, 10.304, 5.671], [8.602, 9.3, 9.484], [5.268, 10.115, 8.774], [1.043, 3.939, 8.426], [8.203, 4.44, 5.887], [10.21, 0.746, 10.163], [7.241, 6.15, 11.116], [1.456, 4.774, 12.308], [2.784, 8.476, 13.129], [4.459, 1.349, 6.891], [3.678, 9.369, 10.789], [0.972, 0.906, 5.614], [5.577, 7.702, 10.254], [0.024, 10.211, 6.193], [3.31, 3.04, 11.574], [4.045, 9.175, 6.661], [5.744, 0.576, 12.631], [6.815, 3.069, 7.67], [0.403, 8.743, 5.671], [2.076, 5.134, 8.031], [9.358, 0.05, 8.882], [3.682, 5.298, 8.253], [0.218, 3.483, 5.478], [10.279, 6.094, 5.789], [7.656, 1.917, 5.552], [5.73, 5.988, 10.3], [7.864, 3.666, 10.231], [0.27, 9.572, 19.389], [4.17, 0.24, 12.978], [0.621, 7.326, 6.412], [4.03, 5.66, 9.814], [6.821, 0.288, 13.724], [5.176, 9.291, 10.19], [6.092, 10.122, 11.271], [2.228, 7.192, 6.201], [8.171, 4.8, 11.424], [4.264, 2.882, 6.362], [7.805, 0.562, 6.416], [8.265, 0.832, 7.961], [3.062, 9.771, 12.273], [5.71, 2.196, 12.283], [5.375, 2.891, 9.827], [6.435, 10.212, 6.412], [4.238, 3.925, 7.62], [2.436, 3.522, 12.934], [4.31, 6.599, 7.5], [1.384, 6.429, 10.291], [3.308, 7.849, 7.21], [0.677, 5.103, 10.934], [1.149, 7.725, 9.285], [0.694, 8.832, 10.33], [7.058, 3.302, 6.1], [0.294, 10.124, 11.254], [5.326, 4.826, 11.622], [5.545, 3.432, 5.483], [0.199, 7.421, 7.996], [1.736, 0.143, 11.864], [4.478, 7.702, 21.748], [1.707, 3.651, 21.494], [4.218, 3.761, 23.996], [0.336, 3.764, 25.471], [6.351, 8.793, 21.374], [5.919, 5.208, 21.325], [5.633, 5.516, 23.513], [3.104, 5.511, 23.708], [2.778, 0.26, 25.519], [9.685, 0.422, 21.926], [6.881, 2.01, 25.097], [0.603, 5.489, 21.321], [8.355, 5.511, 23.709], [6.882, 9.01, 25.097], [8.469, 8.9, 20.862], [7.041, 6.883, 21.677], [4.307, 0.217, 21.941], [8.027, 7.26, 25.52], [5.587, 3.764, 25.469], [5.63, 2.014, 23.511], [3.104, 3.903, 19.946], [1.633, 9.009, 25.098], [9.854, 10.33, 17.226], [9.97, 2.054, 19.779], [1.632, 5.51, 25.099], [4.219, 7.261, 23.998], [3.682, 9.634, 19.391], [1.924, 5.532, 19.801], [1.632, 2.01, 25.097], [0.336, 0.264, 25.47], [1.99, 1.928, 19.49], [9.469, 3.761, 23.997], [9.468, 7.263, 23.997], [0.336, 7.266, 25.473], [0.382, 2.015, 23.513], [0.438, 3.066, 16.949], [6.71, 0.328, 21.058], [8.285, 7.05, 19.95], [8.558, 3.675, 20.038], [3.105, 9.01, 23.709], [9.704, 3.802, 21.828], [10.475, 9.072, 21.378], [8.028, 0.26, 25.519], [4.424, 3.738, 21.901], [0.475, 1.497, 18.017], [6.962, 3.409, 21.313], [2.777, 7.258, 25.521], [3.104, 2.013, 23.708], [9.786, 5.372, 19.677], [8.354, 9.012, 23.709], [3.581, 0.901, 18.5], [2.778, 3.76, 25.522], [4.701, 5.154, 19.801], [9.468, 0.262, 23.996], [4.604, 2.224, 19.73], [5.56, 1.854, 21.458], [6.472, 8.216, 19.486], [4.217, 0.262, 23.996], [5.586, 0.265, 25.469], [0.383, 5.516, 23.514], [8.354, 2.012, 23.707], [5.586, 7.264, 25.472], [3.081, 9.136, 21.235], [0.382, 9.014, 23.513], [1.622, 7.773, 21.267], [1.627, 0.027, 21.539], [6.883, 5.51, 25.098], [5.633, 9.014, 23.514], [4.812, 1.461, 17.064], [7.259, 5.276, 19.604], [8.028, 3.76, 25.521], [0.705, 1.85, 21.403], [0.813, 5.442, 17.725], [2.1, 0.724, 17.139], [9.735, 7.044, 21.746], [9.379, 1.888, 13.401], [3.322, 6.381, 12.304], [1.02, 9.643, 14.929], [8.136, 4.229, 12.874], [1.6, 2.424, 13.674], [7.761, 2.584, 18.592], [6.236, 3.708, 14.497], [5.718, 3.602, 18.069], [2.661, 1.084, 9.403], [9.026, 7.946, 18.258], [2.731, 2.724, 15.846], [3.456, 4.342, 13.887], [0.923, 7.951, 17.197], [3.181, 3.967, 17.887], [8.062, 8.473, 11.514], [6.779, 10.083, 16.263], [3.979, 7.211, 18.311], [8.242, 0.22, 19.331]]}, "structure_after_r2SCAN": {"cell_angstrom": [10.5, 10.5, 31.0], "elements": "O Si Si O O Si Si O O Si O O Si O O O O O Si O O O O O O O O O Si O O Si O O O Si Si O O O Si O O O Si O O Si O O Si Si Si O Si O O O O Si O O Si Si Si O Si Si O O O O O O Hf O Hf Hf O O O O Hf Hf O Hf O O O O O O Hf Hf O O Hf Hf O O Hf O O Hf Hf O O O O Hf Hf O O Hf O O Hf O O O O O Hf O O Hf O Hf O Hf O O O O Hf O O O Hf O O O O Hf Sr O O Rb Sr Rb O O O Rb Sr Rb O Sr O O O Sr Rb Rb Sr", "tags": "011101000001011010001111010101010000000011110111101000111001010111011001112211222121221112221211221122122221111211211122121212111222221211221121111111111111111111111", "positions_angstrom": [[0.079, 10.281, 7.83], [9.397, 9.887, 17.765], [4.976, 3.31, 11.409], [0.957, 3.799, 10.009], [1.404, 2.57, 7.626], [6.665, 3.697, 9.144], [5.028, 10.358, 7.194], [2.867, 2.865, 5.516], [10.083, 4.404, 7.85], [9.795, 4.608, 6.238], [2.537, 8.238, 8.599], [6.295, 5.268, 8.933], [1.362, 2.436, 6.005], [9.65, 5.448, 11.144], [9.787, 9.863, 12.411], [9.0, 10.304, 5.671], [8.603, 9.319, 9.524], [5.268, 10.115, 8.774], [1.043, 3.939, 8.426], [8.203, 4.44, 5.887], [10.207, 0.799, 10.118], [7.269, 6.199, 11.058], [1.507, 4.856, 12.27], [2.719, 8.57, 13.174], [4.459, 1.349, 6.891], [3.654, 9.396, 10.806], [0.972, 0.906, 5.614], [5.546, 7.728, 10.284], [0.024, 10.211, 6.193], [3.379, 3.087, 11.625], [4.045, 9.175, 6.661], [5.707, 0.611, 12.664], [6.815, 3.069, 7.67], [0.403, 8.743, 5.671], [2.076, 5.134, 8.031], [9.358, 0.05, 8.882], [3.682, 5.298, 8.253], [0.218, 3.483, 5.478], [10.279, 6.094, 5.789], [7.656, 1.917, 5.552], [5.74, 6.014, 10.292], [7.883, 3.713, 10.217], [-0.717, 10.603, 19.207], [4.116, 0.327, 12.941], [0.621, 7.326, 6.412], [4.028, 5.678, 9.803], [6.701, 0.23, 13.807], [5.154, 9.318, 10.211], [6.058, 10.172, 11.284], [2.228, 7.192, 6.201], [8.148, 4.83, 11.448], [4.264, 2.882, 6.362], [7.805, 0.562, 6.416], [8.265, 0.832, 7.961], [3.014, 9.834, 12.278], [5.764, 2.234, 12.343], [5.404, 2.919, 9.875], [6.435, 10.212, 6.412], [4.238, 3.925, 7.62], [2.472, 3.607, 12.933], [4.31, 6.599, 7.5], [1.348, 6.468, 10.27], [3.308, 7.849, 7.21], [0.68, 5.134, 10.929], [1.133, 7.769, 9.286], [0.698, 8.888, 10.325], [7.058, 3.302, 6.1], [0.27, 10.195, 11.23], [5.352, 4.897, 11.606], [5.545, 3.432, 5.483], [0.199, 7.421, 7.996], [1.71, 0.218, 11.834], [3.509, 8.75, 21.606], [0.746, 4.721, 21.368], [3.259, 4.843, 23.841], [-0.623, 4.846, 25.315], [5.334, 9.861, 21.136], [4.961, 6.292, 21.181], [4.675, 6.598, 23.358], [2.145, 6.592, 23.553], [1.819, 1.341, 25.363], [8.696, 1.513, 21.743], [5.923, 3.092, 24.941], [-0.377, 6.563, 21.173], [7.396, 6.593, 23.553], [5.924, 10.091, 24.941], [7.477, 9.99, 20.658], [6.071, 7.983, 21.494], [3.34, 1.316, 21.79], [7.068, 8.341, 25.365], [4.628, 4.846, 25.313], [4.672, 3.096, 23.356], [2.152, 4.965, 19.853], [0.674, 10.09, 24.943], [8.984, 11.341, 16.992], [9.043, 3.139, 19.571], [0.674, 6.592, 24.944], [3.26, 8.343, 23.842], [2.817, 10.636, 19.361], [0.954, 6.585, 19.674], [0.674, 3.092, 24.941], [-0.622, 1.345, 25.314], [1.083, 2.979, 19.352], [8.511, 4.843, 23.841], [8.51, 8.344, 23.841], [-0.623, 8.347, 25.317], [-0.577, 3.096, 23.358], [-0.415, 3.958, 16.703], [5.695, 1.399, 20.788], [7.324, 8.12, 19.789], [7.607, 4.759, 19.856], [2.146, 10.092, 23.553], [8.738, 4.875, 21.649], [9.48, 10.157, 21.217], [7.069, 1.341, 25.364], [3.464, 4.812, 21.744], [-0.388, 2.46, 17.87], [6.0, 4.47, 21.116], [1.818, 8.339, 25.366], [2.145, 3.094, 23.552], [8.825, 6.445, 19.496], [7.396, 10.093, 23.553], [2.723, 1.893, 18.472], [1.82, 4.842, 25.367], [3.731, 6.246, 19.674], [8.509, 1.343, 23.84], [3.663, 3.342, 19.59], [4.608, 2.929, 21.315], [5.498, 9.237, 19.259], [3.259, 1.343, 23.84], [4.627, 1.347, 25.314], [-0.575, 6.597, 23.359], [7.396, 3.094, 23.551], [4.627, 8.346, 25.316], [2.095, 10.19, 21.179], [-0.576, 10.096, 23.357], [0.636, 8.841, 21.117], [0.639, 1.103, 21.362], [5.924, 6.592, 24.943], [4.674, 10.096, 23.358], [3.955, 2.423, 17.028], [6.293, 6.356, 19.459], [7.07, 4.842, 25.366], [-0.267, 2.931, 21.252], [-0.107, 6.367, 17.577], [1.272, 1.651, 17.09], [8.752, 8.128, 21.566], [9.226, 1.95, 13.57], [3.337, 6.481, 12.305], [1.015, 10.315, 14.955], [8.011, 4.276, 12.896], [1.549, 2.564, 13.65], [6.844, 3.742, 18.334], [6.314, 3.377, 14.973], [4.756, 4.758, 17.951], [2.769, 1.253, 9.516], [8.021, 9.021, 18.031], [1.996, 3.641, 15.853], [3.428, 4.518, 13.866], [-0.019, 8.919, 17.085], [2.213, 5.102, 17.755], [8.032, 8.525, 11.592], [5.918, 10.105, 16.446], [2.784, 8.235, 18.258], [7.301, 1.355, 19.156]]}, "run_times": ["melt and quench of 2 cells with the learned potential PET-MAD, 64 runs (165 atoms): 2,137 to 5,387 s each on 4 vCPUs (AMD EPYC, Intel Xeon).", "r²SCAN relaxation, 121 runs (165 atoms): 129 to 1,321 s each on 16 vCPUs (AMD EPYC, Intel Xeon).", "HSE06 single point, 4 runs (165 atoms): 450 to 978 s each on 16 vCPUs (AMD EPYC, Intel Xeon)."]}